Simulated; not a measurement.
{"formula": "Li2W2O7", "space_group": "P-1", "property": "vacancy", "of": {"defect": "Li vacancy", "charge": 0}, "method": {"name": "r²SCAN supercell, relaxed in a fixed cell", "program": "dft", "known_error": "In 25 pure metals the vacancy's energy was 0.3 eV from the measured one on average and up to 1.1 eV off, and five vacancies other than O's in compounds with a gap were 0.2 to 1.1 eV too low; no alloy or metallic compound was checked, and of magnetic compounds only two oxides, whose O vacancies were 0.3 and 0.9 eV too high."}, "notes": ["Only the neutral defect was calculated, though in a crystal with a gap a charged one may cost less.", "An element's sites are numbered in the order in which the structure lists them.", "The values leave out spin–orbit coupling.", "The remaining notes are on the crystal's structure and ground state.", "In a wide-gap oxide of Ti, V, Nb, Ta, Mo or W, the gap in r²SCAN is typically 0 to 15% below the measured edge of absorption, by our tests."], "values": {"formation_energy_with_its_atom_put_in_its_element_eV": null, "element_as": null, "change_of_net_moment_muB": null}, "structure": {"cell": {"a": 5.06, "b": 7.05, "c": 8.33, "alpha": 69.66, "beta": 77.45, "gamma": 84.83}, "sites": [["Li", "2i", 0.1409, 0.5024, 0.2667], ["Li", "2i", 0.3094, 0.2393, 0.9046], ["W", "2i", 0.1873, 0.9508, 0.3354], ["W", "2i", 0.3017, 0.7465, 0.822], ["O", "2i", 0.0497, 0.1065, 0.1323], ["O", "2i", 0.0798, 0.7119, 0.3679], ["O", "2i", 0.1789, 0.5216, 0.8201], ["O", "2i", 0.1801, 0.9144, 0.5749], ["O", "2i", 0.353, 0.2523, 0.2999], ["O", "2i", 0.3554, 0.6868, 0.0362], ["O", "2i", 0.4608, 0.0622, 0.766]], "relaxed_in": "r²SCAN", "starting_structure": "a measured one from the Crystallography Open Database"}, "ground_state": {"method": "r²SCAN", "program": "dft", "energy_above_hull_meV_per_atom": 0, "magnetic_order": "none"}, "notes_on_the_results": {"notes": ["Its energy isn't settled. Of the 71 atoms over 5.0 Å away, it moves 1 by more than the 0.5 Å that is allowed. The largest such move is Li's 0.72 Å, so the supercell may be too small for it, or the crystal unstable. In a supercell of 110 atoms that repeats every 10.8 Å, the calculation gave 5.89 eV for the vacancy on Li1, against bcc Li (space group Im-3m). The cell's net moment changed by 1.00 μB. A lone vacancy's energy in this crystal may be very different, so nothing here counts as a value. A learned potential (PET-OMat) gave DFT its first guess."]}, "run_times": {"this_property": ["The learned potential PET-OMat, relaxations of a supercell with a vacancy (109 atoms, 2 defect positions): 6.7 min on 16 vCPUs (AMD EPYC).", "r²SCAN relaxation in a fixed cell, 11 runs (8 k-points): from 50 s (109 atoms, 6 steps) to 6.1 min (109 atoms, spin-polarised, 21 steps) on 16 vCPUs (AMD EPYC), summing to 31 min.", "r²SCAN single point, 18 runs (109 atoms, spin-polarised): from 47 s (8 k-points) to 2.3 min (18 k-points) on 16 vCPUs (AMD EPYC), summing to 25 min.", "r²SCAN single point, 2 runs (22 atoms): 9 s (40 k-points) and 23 s (90 k-points) on 4 vCPUs.", "Together these used 17 vCPU-hours.", "Its runs, timed or not, include those on the perfect crystal, but not any shared ones behind its element's energy."]}}